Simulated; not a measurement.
{"reaction": "ZnMe(NMe2) → Zn(NMe2) + Me", "what": "Loss of Me from (dimethylamido)(methyl)zinc as a radical, in the gas", "ligands": {"Me": "methyl", "NMe2": "dimethylamido"}, "about": "Each species is calculated as one uncharged molecule in vacuum, in its lowest form found, whatever its form in a real solid, liquid or vapour. Molecules are chosen to fill series, and some have never been made.", "series": ["Loss of X from Zn(NMe2)X as a radical, in the gas", "Loss of Me from ZnMeZ as a radical, in the gas"], "method": {"program": "The DFT code, in Gaussian basis sets, with all electrons and scalar relativity (X2C).", "structures": "Shapes, conformers and spins were searched with the learned potential OrbMol-v2. The lowest few of each spin were then relaxed in PBE0-D3(BJ), which also gave the harmonic vibrations. That used x2c-TZVPPall on C and H, and the energies' basis on other atoms.", "energies": "Single points on those structures, each with a search for lower electronic states, in x2c-TZVPPall (quadruple zeta from K on) with added diffuse functions, and with no counterpoise correction. Open shells are unrestricted, and so is a singlet where that lowers it. Each species has the spin that is lowest in ωB97M-V, which is the main method. ωB97M(2) is a double hybrid.", "CCSD(T)": "On restricted Hartree–Fock orbitals, in x2c-TZVPPall, plus MP2's change on going to x2c-QZVPPall with added diffuse functions. Hf to Hg instead have cc-pwCVTZ-PP and cc-pwCVQZ-PP, with core potentials. The valence is correlated, with any shells just under it, and the rest is frozen. It isn't extrapolated to a complete basis.", "thermal_terms": "An ideal gas at 1 bar, of rigid rotors with PBE0-D3(BJ)'s unscaled harmonic vibrations. The entropy of modes under about 100 cm⁻¹ is damped by Grimme's formula. Only one conformer counts, so entropies and free energies of floppy molecules are rough. All the methods share these terms, and the spin–orbit shift.", "charges_and_bond_orders": "Intrinsic charges and spin populations come from the DFT code's own form of intrinsic atomic orbitals, and bond orders are Wiberg–Mayer indices in similar orbitals.", "spin_orbit_coupling": "Only degenerate radicals' first-order lowering is counted, from their PBE0 orbitals, or for a free atom from the DFT code's built-in PBE atom."}, "check_against_measurements": "Bonds like this one missed the check: ωB97M-V puts the first bonds of ZnEt2, CdMe2 and HgMe2 15 to 26% over their measured values, and CCSD(T) is high too. On 36 measured main-group bond enthalpies (nearly all to H, halogens or alkyls, and none of them to Ga or In), ωB97M-V is off by a mean of 10 kJ/mol (3.1%), and passes the marks that were set beforehand.", "check_of_the_search": "Of 139 random reactions that were searched again, with 2.5 times the effort and other random starts, 0 of 263 species and 2 of 32 saddles came out over 4 kJ/mol lower. The largest fall in a barrier was 41 kJ/mol (13%). The reaction enthalpies moved by a mean of 0.1 kJ/mol (0.04%). That leaves out 1 whose repeat hadn't ended.", "products_less_reactants": {"enthalpy_at_298_K_kJ_per_mol": {"ωB97M-V": 320.5, "PBE0-D3(BJ)": 305.3, "r²SCAN-D4": 292.0, "ωB97M(2)": 323.6, "CCSD(T)": 327.0}, "agreement": "The 5 values agree on its sign. They span 35 kJ/mol, or 11% of ωB97M-V's.", "its_parts_kJ_per_mol": {"ωB97M-V electronic energy": 334.2, "spin–orbit shift": 0.0, "PBE0-D3(BJ) zero-point energy": -17.0, "heating to 298 K": 3.3}, "PBE0-D3(BJ)_entropy_at_298_K_J_per_mol_K": 150, "ωB97M-V_Gibbs_energy_at_1_bar_kJ_per_mol": {"298 K": 276, "500 K": 243, "700 K": 210}, "D3(BJ)_dispersion's_part_of_PBE0's_value_kJ_per_mol": 4.2}, "the_broken_bond_in_PBE0-D3(BJ)": {"ligand": "Me", "distances_Å": {"Zn–C": 1.91}, "bond_order": 0.64, "relaxed_force_constant_N_per_m": 242, "ligand's_intrinsic_charge_e": -0.54, "ligand's_Bader_charge_e": -0.36, "electronic_energy_to_part_the_unrelaxed_fragments_kJ_per_mol": 359, "their_relaxation_afterwards_kJ_per_mol": {"the rest": -5, "the ligand": -36}}, "ceilings_on_the_rate": {"method": "A rough ceiling, as no path was searched: the equilibrium constant, times the rate at which the two products would rejoin if every collision of hard spheres 5 Å across did so, and at most kT/h. A barrier to rejoining, a change of spin or the need to line up makes the real rate lower, perhaps by powers of ten. It's the forward rate alone, in the high-pressure limit, so a small molecule at a reactor's pressure can be far slower, and a surface far faster. The rates aren't checked against measurements, and an error of 10 kJ/mol changes one 8-fold at 300 °C. The methods share their entropies, whose error can be tenfold too, and isn't in the spread.", "200 °C": {"log10_of_the_rate_per_s": {"ωB97M-V": -17.3, "PBE0-D3(BJ)": -15.6, "r²SCAN-D4": -14.2, "ωB97M(2)": -17.7, "CCSD(T)": -18.0}, "spread_across_methods_in_powers_of_ten": 3.9, "in_ωB97M-V": {"set_by": "the products' parting", "ΔH_kJ_per_mol": 320, "log10_of_the_prefactor_of_exp(−ΔH/RT)_per_s": 18.1}}, "300 °C": {"log10_of_the_rate_per_s": {"ωB97M-V": -11.1, "PBE0-D3(BJ)": -9.7, "r²SCAN-D4": -8.5, "ωB97M(2)": -11.4, "CCSD(T)": -11.7}, "spread_across_methods_in_powers_of_ten": 3.2, "in_ωB97M-V": {"set_by": "the products' parting", "ΔH_kJ_per_mol": 320, "log10_of_the_prefactor_of_exp(−ΔH/RT)_per_s": 18.1}}, "400 °C": {"log10_of_the_rate_per_s": {"ωB97M-V": -6.7, "PBE0-D3(BJ)": -5.5, "r²SCAN-D4": -4.5, "ωB97M(2)": -7.0, "CCSD(T)": -7.2}, "spread_across_methods_in_powers_of_ten": 2.7, "in_ωB97M-V": {"set_by": "the products' parting", "ΔH_kJ_per_mol": 319, "log10_of_the_prefactor_of_exp(−ΔH/RT)_per_s": 18.1}}}, "species": [{"species": "ZnMe(NMe2)", "name": "(dimethylamido)(methyl)zinc", "formula": "C3H9NZn", "spin": "singlet", "starts_relaxed": {"by the learned potential": 24, "by DFT, until clearly higher": 1}, "in_PBE0-D3(BJ)": {"bonds_to_the_centre": [{"ligand": "Me", "count": 1, "distances_Å": {"Zn–C": 1.91}, "bond_order": 0.64, "relaxed_force_constant_N_per_m": 242, "ligand's_intrinsic_charge_e": -0.54}, {"ligand": "NMe2", "count": 1, "distances_Å": {"Zn–N": 1.806}, "bond_order": 0.46, "relaxed_force_constant_N_per_m": 346, "ligand's_intrinsic_charge_e": -0.71}], "angles_degrees": {"C–Zn–N": [180]}, "centre's_charge_e": {"intrinsic": 1.25, "Bader": 0.92}, "dipole_moment_D": 0.43, "highest_filled_level_eV": -5.56, "orbital_gap_eV": 5.18, "zero_point_energy_kJ_per_mol": 305.9, "entropy_at_298_K_J_per_mol_K": 372, "strongest_harmonic_infrared_bands_[cm⁻¹,km/mol]": [[1017, 108], [1240, 69], [2948, 288], [2968, 143], [3086, 62]], "atoms_Å": "Zn 0.000 0.000 0.000; C -1.664 -0.935 -0.071; H -1.759 -1.618 0.776; H -1.736 -1.526 -0.986; H -2.507 -0.243 -0.046; C 2.253 1.218 1.288; N 1.578 0.875 0.067; C 2.290 1.330 -1.095; H 3.262 0.780 1.338; H 2.374 2.308 1.402; H 1.702 0.862 2.162; H 1.767 1.057 -2.015; H 2.413 2.425 -1.103; H 3.301 0.897 -1.155"}}, {"species": "Zn(NMe2)", "name": "(dimethylamido)zinc", "formula": "C2H6NZn", "spin": "doublet", "⟨S²⟩_in_ωB97M-V": 0.757, "starts_relaxed": {"by the learned potential": 16, "by DFT, until clearly higher": 1}, "in_PBE0-D3(BJ)": {"bonds_to_the_centre": [{"ligand": "NMe2", "count": 1, "distances_Å": {"Zn–N": 1.901}, "bond_order": 0.55, "relaxed_force_constant_N_per_m": 124, "ligand's_intrinsic_charge_e": -0.63}], "centre's_charge_e": {"intrinsic": 0.63, "Bader": 0.44}, "centre's_intrinsic_spin_population": 0.62, "dipole_moment_D": 0.4, "highest_filled_level_eV": -5.56, "orbital_gap_eV": 2.89, "zero_point_energy_kJ_per_mol": 210.8, "entropy_at_298_K_J_per_mol_K": 327, "strongest_harmonic_infrared_bands_[cm⁻¹,km/mol]": [[1134, 40], [1213, 32], [2951, 270], [2992, 95], [3089, 51]], "atoms_Å": "Zn 0.000 0.000 0.000; C -0.629 2.073 -1.880; N -0.635 1.727 -0.480; C -1.836 2.188 0.172; H -1.502 1.699 -2.439; H -0.629 3.167 -1.989; H 0.272 1.698 -2.372; H -1.877 3.286 0.138; H -1.845 1.897 1.226; H -2.767 1.821 -0.289"}}, {"species": "Me", "name": "methyl radical", "formula": "CH3", "smiles": "[CH3]", "spin": "doublet", "⟨S²⟩_in_ωB97M-V": 0.753}], "run_times": ["search over shapes, conformers and spins, with the learned potential OrbMol-v2, 3 runs (4 to 14 atoms): 14 to 48 s each on 4 vCPUs (AMD EPYC).", "PBE0-D3(BJ) relaxations and vibrations, in the DFT code, 3 runs (4 to 14 atoms): 14 to 153 s each on 4 vCPUs (AMD EPYC, Intel Xeon).", "single points in four functionals, with PBE0's charges and bond orders, in the DFT code, 3 runs (4 to 14 atoms): 15 to 119 s each on 4 vCPUs (AMD EPYC).", "CCSD(T) in a triple-zeta basis, and MP2 in a quadruple-zeta one, in the DFT code (14 atoms): 79 s on 16 vCPUs (AMD EPYC).", "CCSD(T) in a triple-zeta basis, and MP2 in a quadruple-zeta one, in the DFT code (10 atoms): 330 s on 8 vCPUs (AMD EPYC).", "CCSD(T) in a triple-zeta basis, and MP2 in a quadruple-zeta one, in the DFT code (4 atoms): 4 s on 4 vCPUs (AMD EPYC).", "PBE0-D3(BJ) single points of the two unrelaxed fragments, in the DFT code (10 atoms): 14 s on 4 vCPUs (AMD EPYC)."]}